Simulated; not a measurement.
{"property": "core-level binding energies and their shifts (XPS)", "surface": "bare Cu(100)", "species": "What this step leaves on the surface.", "step": "Dissociative adsorption, on bare Cu(100): H₂O dissociates at a bond to H", "equation": "H₂O → OH* + H*", "notation": "A star marks what is bound to the surface.", "molecules": ["H₂O, water"], "structure_from": "r²SCAN+rVV10 in our DFT code relaxed it, after a search with a learned potential. In that functional the step's energy is -0.81 eV, where a negative one is downhill. That doesn't show that the step occurs, and the product may have lower forms.", "series": ["Core levels after a step on several surfaces: H₂O dissociates at a bond to H, changing the surface", "Core levels after a step on bare Cu(100): HY dissociates at a bond to H, changing the molecule HY"], "slab": "The slab was cut from the bulk crystal, with 4 atomic layers. The lowest 2 are held at the bulk's places. Here its cell has 64 Cu, O and 2 H in all, on 1.01 nm², which makes 0.99 of the added species per nm².", "definition": "A binding energy is the energy that takes one electron out of that atom's core shell, with the other electrons relaxed and the nuclei held, as in the main line of an X-ray photoelectron spectrum (XPS). It counts from the Fermi level. For a shift from a gas, the clean face's work function is added. A shift is this line less the other, so that a positive one is a higher binding energy. Its initial-state part is the change in the depth of the shell's Kohn–Sham level without a hole, and its final-state part is the rest, which is negative where the hole is better screened. Satellites, multiplets and vibrations are left out.", "method": "Plane-wave PAW DFT in VASP 6.6.1, in r²SCAN, RPBE and PBEsol, all on that one structure, with a cutoff of 450 eV, real-space projectors, Gaussian smearing of 0.15 eV, a shifted 4×4 mesh, and the Coulomb kernel cut off across the vacuum. The PAW files are Cu, O and H. Each energy is the difference of two self-consistent total energies, with and without the hole (ΔSCF). The hole is spherical and has no spin, and the rest of the core is frozen. The runs have no spin. The electron goes to the Fermi level. Our own classical correction, for a charge and its mirror image with the calculated dipole, takes out the repulsion of the hole's periodic images. Charges are Bader's, from critic2, and count the hole's own. They're only a rough guide to a shift, since a hole makes its atom's basin swell, and the border between two atoms of one element moves easily. So a species' gain of Bader electrons overstates what the hole draws from the slab, most of all where its atom is bonded to the surface. A bond here is a distance within about 0.4 Å of the sum of two covalent radii.", "scale": "The calculation gives only differences, so each functional is made to match one measured line of each element, which no shift depends on: O 1s at 539.9 eV in H2O gas (as given by Ozaki et al., 2016); Cu 2p3/2 at 932.7 eV from the Fermi level in copper (as given by the X-Ray Data Booklet).", "known_errors": "Our lab check was on faces of metals, clean and with atoms or small molecules. r²SCAN missed 19 measured shifts of the substrate's own top atoms by 0.07 eV on average, or 20% of their mean size (RPBE by 0.06 eV and PBEsol by 0.06 eV), and by 0.1 at most, and had the right sign in 15 of the 15 of 0.2 eV or more. It missed 34 binding energies by 0.20 eV on average, or 0.05% (RPBE by 0.26 eV and PBEsol by 0.27 eV), and by 0.7 at most. In a change of those from one species or surface to another it missed by 0.29 eV, or 23% of the changes' mean size. That met our own marks. On the molecules by which we chose the PAW files, r²SCAN's shifts differed on average from those of all-electron PySCF, whose whole core relaxes, by 0.03 eV for O (2%; 8 molecules; 0.05 eV in the final-state part alone) and 0.09 eV for Cu (16%; 3 molecules; 0.10 eV in the final-state part alone). In tests on Al, Cu or Ru, a line moved by 0.02 eV on average and 0.07 at most with the holes twice as far apart, at the same coverage (6 holes, in PBEsol); by 0.01 eV on average and 0.02 at most with a finer k-mesh (6 holes, in PBEsol); by 0.04 eV on average and 0.14 at most with a cutoff of 600 eV and exact projectors (6 holes, in r²SCAN). At the top of a tall species the holes' distance moved one by 0.11 eV. No thicker slab of a metal was tested. No shift of a surface species from a free molecule was checked against measurements, and such a one also has the error of the face's vacuum level. The lines are for this coverage, and include the field of the species in the other cells. In three PBEsol tests outside metals, a quarter of the coverage moved a line by 0.14 to 0.37 eV, or 14 to 27% of the species' change to the vacuum level. A line also depends on its structure: bonds 0.02 Å shorter moved one molecule's Hf 4f by 0.22 eV.", "substrate": {"about": "Its own lines are of a hole in a supercell of 64 atoms of the bulk crystal, at the slab's calculated lattice. The scales' crystals have lattices of their own, so even a pure metal's line can differ a little from the one that sets its scale.", "binding_energy_eV": {"Cu 2p3/2": {"r²SCAN": 932.8, "RPBE": 932.81, "PBEsol": 932.81}}, "clean_face's_work_function_eV": {"r²SCAN": 4.59, "RPBE": 4.37, "PBEsol": 4.68}, "work_function_with_the_species_in_r²SCAN_eV": 4.21}, "lines": [{"line": "O 1s", "atom": "O1", "which_is": "O in OH, bonded to H, and to 4 Cu of the surface", "atoms_like_it_with_itself": 1, "bond_lengths_ang": {"H": [0.97], "surface Cu": [2.13, 2.14, 2.14, 2.14]}, "height_over_the_clean_face's_outermost_heavy_atom_ang": 1.1, "binding_energy_eV": {"r²SCAN": 531.4, "RPBE": 531.39, "PBEsol": 531.51}, "shifts": [{"from": "free H2O's O bonded to 2 H", "eV": {"r²SCAN": -3.91, "RPBE": -4.14, "PBEsol": -3.71}, "initial-state_part_in_r²SCAN_eV": 1.22, "final-state_part_in_r²SCAN_eV": -5.13}], "in_r²SCAN": {"bader_charge_without_and_with_the_hole_e": [-1.27, -0.89], "species'_gain_of_bader_electrons_with_the_hole": 0.46, "correction_for_the_hole's_images_already_included_eV": 0.0}}, {"line": "Cu 2p3/2", "atom": "Cu2", "which_is": "surface Cu bonded to 8 Cu, and to O of the species", "atoms_like_it_with_itself": 4, "bond_lengths_ang": {"Cu": "2.45 to 2.59", "species O": [2.14]}, "height_over_the_clean_face's_outermost_heavy_atom_ang": 0.0, "binding_energy_eV": {"r²SCAN": 932.39, "RPBE": 932.38, "PBEsol": 932.38}, "shifts": [{"from": "the substrate's own line", "eV": {"r²SCAN": -0.42, "RPBE": -0.43, "PBEsol": -0.43}, "initial-state_part_in_r²SCAN_eV": -0.68, "final-state_part_in_r²SCAN_eV": 0.26}], "in_r²SCAN": {"bader_charge_without_and_with_the_hole_e": [0.15, 0.63], "correction_for_the_hole's_images_already_included_eV": 0.0}}, {"line": "Cu 2p3/2", "atom": "Cu3", "which_is": "surface Cu bonded to H and 8 Cu", "atoms_like_it_with_itself": 4, "bond_lengths_ang": {"H": [1.87], "Cu": "2.46 to 2.53"}, "height_over_the_clean_face's_outermost_heavy_atom_ang": 0.0, "binding_energy_eV": {"r²SCAN": 932.63, "RPBE": 932.63, "PBEsol": 932.63}, "shifts": [{"from": "the substrate's own line", "eV": {"r²SCAN": -0.18, "RPBE": -0.18, "PBEsol": -0.18}, "initial-state_part_in_r²SCAN_eV": -0.42, "final-state_part_in_r²SCAN_eV": 0.24}], "in_r²SCAN": {"bader_charge_without_and_with_the_hole_e": [0.05, 0.51], "correction_for_the_hole's_images_already_included_eV": 0.0}}], "agreement_of_the_functionals": {"shifts_whose_sign_they_agree_on": 3, "shifts_whose_sign_they_disagree_on": 0, "their_mean_span": "0.15 eV, or 10% of the shifts' mean size"}, "clean_face's_top_atoms'_binding_energies_in_r²SCAN_eV": ["Cu bonded to 8 Cu, 0.0 Å deep: 932.43", "Cu bonded to 12 Cu, 1.7 Å deep: 932.76"], "structure": {"about": "In Å, with z along the outward normal. The atoms with lines are numbered, and the rest of the species and the slab's nearest atoms follow.", "cell_ang": [[10.07, 0.0, 0.0], [0.0, 10.07, 0.0], [0.0, 0.0, 18.0]], "atoms": ["O1 0.00 0.00 0.00", "Cu2 -1.30 1.29 -1.10", "Cu3 3.80 -1.24 -1.12", "H 0.00 0.00 0.97", "H 5.04 0.00 -0.48", "Cu 1.29 -1.29 -1.10", "Cu -1.30 -1.29 -1.10", "Cu 1.29 1.30 -1.10", "Cu -2.52 2.49 -2.86", "Cu 6.26 -1.24 -1.12", "Cu 2.51 -2.49 -2.86", "Cu 3.80 1.25 -1.12", "Cu -1.26 3.80 -1.16", "Cu -2.51 0.00 -2.88", "Cu -0.01 2.51 -2.88", "Cu 5.03 -2.52 -2.90", "Cu -3.81 1.25 -1.12", "Cu 2.50 0.00 -2.88", "Cu 5.03 0.00 -2.95", "Cu 3.77 -3.77 -1.16", "Cu -0.01 0.00 -2.94", "Cu -3.78 3.77 -1.16", "Cu 6.29 -3.77 -1.16", "Cu 3.77 -1.25 -4.68", "Cu 1.25 3.79 -1.16", "Cu -1.27 1.26 -4.68"]}, "run_times": ["the ground state of a slab in VASP, in PBEsol and then RPBE and then r²SCAN (67 atoms): 1,404 s on 16 vCPUs (Intel Xeon).", "a core hole of a slab in VASP, in PBEsol and then RPBE and then r²SCAN, 3 runs (67 atoms): 982 to 1,653 s each on 16 vCPUs (AMD EPYC)."]}